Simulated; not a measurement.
{"formula": "BiAlO3", "space_group": "R3c", "property": "surface energy and band edges", "of": {"face": "(1 1 -2 0)", "termination": "O, with O at 0.20 Å and O at 1.29 Å beneath it as cut"}, "method": {"name": "r²SCAN on a slab", "program": "dft"}, "notes": ["The cut isn't flat, but goes round some atoms.", "The cut breaks 19.3 Bi–O (2.29 to 2.54 Å) and 9.7 Al–O (1.98 Å) bonds per nm², besides 9.7 Bi–O (2.93 Å) contacts, for the two new faces together.", "The slab is bare and stoichiometric. A learned potential (PET-OMat) chose its cut and starting positions, from which r²SCAN relaxed it.", "The values leave out spin–orbit coupling.", "The remaining notes are on the crystal's structure and ground state.", "The measured crystal that matches it was made under high pressure, and may be only metastable at normal pressure.", "A real form can lie above another if it is made at high pressure or temperature. DFT can also misrank two forms, as r²SCAN puts rutile above anatase, and hcp Co above bcc.", "With spin–orbit coupling a gap in r²SCAN is usually too narrow, so it needn't be nearer the real one than the gap without."], "caution": "Some of these results are doubtful; see the notes after them.", "structure": {"cell": {"a": 5.373, "c": 13.357}, "sites": [["Bi", "6a", 0, 0, 0], ["Al", "6a", 0, 0, 0.2241], ["O", "18b", 0.1353, 0.3445, 0.295]], "relaxed_in": "r²SCAN", "starting_structure": "a measured one from the Crystallography Open Database", "slab": {"atoms": 40, "thickness_A": 10.7, "surface_cell": {"a": 5.43, "b": 7.64, "gamma": 89.2}}}, "values": {"surface_energy_J_per_m2": null, "ionisation_energy_eV": null, "electron_affinity_eV": null}, "ground_state": {"method": "r²SCAN", "program": "dft", "energy_above_hull_meV_per_atom": 53, "magnetic_order": "none"}, "notes_on_the_results": {"notes": ["More than 3.5 Å below the face, neighbouring atoms move 1.7 Å against each other as the slab relaxes, so it may no longer be a piece of this crystal. So its figures are unreliable, and none is given as a value.", "The remaining notes are on the crystal's structure and ground state.", "Another structure of this formula, one built by analogy with a form of BiGaO₃, in space group Pcca, lies 7 meV per atom below the crystal.", "Without spin–orbit coupling, a wide gap in r²SCAN of an oxide of Bi is typically within about 10% of the measured edge of absorption."], "on_the_method": {"known_error": "None applies, since it gives no value."}}, "run_times": {"this_property": ["The learned potential PET-OMat, first guess at the structure, which DFT may not use (10 atoms): 12 s on 4 vCPUs (AMD EPYC).", "The learned potential PET-OMat, screening and relaxations of candidate slabs, 5 runs (at most 128 atoms): from 74 s (1 face) to 12 min (13 faces) on 16 vCPUs (AMD EPYC), summing to 22 min.", "r²SCAN single point, 13 runs: from 15 s (50 atoms, 16 k-points, cell with vacuum) to 18 min (100 atoms, 66 k-points, cell with vacuum) on 16 vCPUs, summing to 31 min.", "r²SCAN single point, 6 runs: from 6 s (10 atoms, 112 k-points) to 29 s (20 atoms, 72 k-points) on 4 vCPUs, summing to 80 s.", "r²SCAN relaxation in a fixed cell, 4 runs (cell with vacuum): from 4.3 min (60 atoms, 6 k-points, 10 steps) to 6.9 min (100 atoms, 6 k-points, 12 steps) on 16 vCPUs, summing to 24 min.", "r²SCAN single point with band energies (100 atoms, 12 k-points, bands at 22 k-points, cell with vacuum): 5.6 min on 16 vCPUs (AMD EPYC).", "r²SCAN single point with band energies (10 atoms, 4×4×4 k-mesh, bands at 1 k-point): 4 s on 4 vCPUs (AMD EPYC).", "HSE06 single point with band energies (10 atoms, 4×4×4 k-mesh, bands at 1 k-point): 19 s on 16 vCPUs (Intel Xeon).", "Together these used 22 vCPU-hours.", "These runs were for 7 cuts of its faces together."]}}